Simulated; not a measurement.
{"formula": "Pd3PtAl3Si", "space_group": "R3", "property": "relaxed structure and formation energy", "method": {"name": "r²SCAN", "program": "dft", "known_error": "On alloys and other crystals with few anions or none in our tests, it missed measured formation enthalpies by 0.05 eV per atom and volumes by 1.5% on average. Its competing phases and elements may have used any of our builds. Put on one zero, their energies agreed within 0.13 meV per atom in nine of ten, but about one magnetic run in fifty ended in another state."}, "notes": ["A learned potential took the relaxation's first steps, and DFT finished it. No distortion of lower symmetry was looked for, except any that an order of spins or orbitals brings, so the crystal may be unstable against one.", "The values with spin–orbit coupling rest on a further run, with no atom moved. All the others leave it out.", "The hull is built from a list of measured and predicted phases of these elements, in the same method. Most of those were relaxed by a learned potential and then loosely by DFT, which in a few left the potential's cell as it was.", "In our tests the cohesive energies of 22 transition metals missed by 0.4 eV per atom on average, and a compound carries its elements' errors in proportion.", "The states at the Fermi level are averaged over about 0.1 eV.", "The formation energy is relative to fcc Pd (ferromagnetic in r²SCAN, unlike the real metal; the moments lower that metal by about 10 meV per Pd atom), fcc Pt, fcc Al and diamond Si.", "Our list of phases has no other structure of this formula, so none was compared."], "values": {"formation_energy_eV_per_atom": -0.867, "energy_above_hull_meV_per_atom": 18, "cohesive_energy_eV_per_atom": 5.05, "band_gap_eV": 0.0, "states_at_fermi_level_per_eV_per_atom": 0.22, "unenhanced_sommerfeld_coefficient_mJ_per_K2_per_mol_of_atoms": 0.51, "density_g_per_cm3": 9.07, "volume_Å3_per_atom": 14.26, "magnetic_order": "none", "formation_energy_with_spin_orbit_eV_per_atom": -0.858, "band_gap_with_spin_orbit_eV": 0.0, "states_at_fermi_level_with_spin_orbit_per_eV_per_atom": 0.22, "dimensions_of_bonding": 3, "is_polar": true, "nearest_neighbours_Å": {"Pt–Si": 2.48, "Pd–Si": 2.51, "Pd–Al": 2.59}, "neighbours": {"Pd": "2 Si at 2.51 and 2.66 Å, 5 Al at 2.59 to 2.63 Å, 2 Pt at 2.95 and 3.07 Å and 4 Pd (2 at 2.96 and 2 at 2.98 Å)", "Pt": "1 Si at 2.48 Å, 6 Al at 2.61 Å and 6 Pd (3 at 2.95 and 3 at 3.07 Å)", "Al": "5 Pd at 2.59 to 2.63 Å, 2 Pt at 2.61 Å, 4 Al (2 at 2.96 and 2 at 2.98 Å) and 2 Si at 3.01 and 3.04 Å", "Si": "1 Pt at 2.48 Å, 6 Pd (3 at 2.51 and 3 at 2.66 Å) and 6 Al (3 at 3.01 and 3 at 3.04 Å)"}, "lowest_mixture_of_other_formulas": [{"formula": "Pd3PtAl4", "space_group": "R3", "share_of_atoms": 0.5, "formation_energy_eV_per_atom": -0.984, "structure_is_from": "OQMD"}, {"formula": "Pd2Si", "space_group": "P-62m", "share_of_atoms": 0.188, "formation_energy_eV_per_atom": -0.683, "structure_is_from": "the Materials Project"}, {"formula": "PtAlSi", "space_group": "F-43m", "share_of_atoms": 0.188, "formation_energy_eV_per_atom": -0.796, "structure_is_from": "Alexandria"}, {"formula": "PdAl", "space_group": "P2_13", "share_of_atoms": 0.125, "formation_energy_eV_per_atom": -0.926, "structure_is_from": "the Materials Project"}], "energy_above_that_mixture_meV_per_atom": 18}, "structure": {"cell": {"a": 6.916, "c": 8.262}, "sites": [["Pd", "9b", 0.0374, 0.2638, 0], ["Pt", "3a", 0, 0, 0.5227], ["Al", "9b", 0.1089, 0.7077, 0.4279], ["Si", "3a", 0, 0, 0.2227]], "relaxed_in": "r²SCAN", "before_relaxation": {"source": "a calculated one, made by putting other elements into a structure from the Materials Project or the Crystallography Open Database and relaxing it with the learned potential PET-OMat", "space_group": "R3", "cell": {"a": 6.974, "c": 8.314}, "sites": [["Pd", "9b", 0.0345, 0.2632, 0], ["Pt", "3a", 0, 0, 0.5212], ["Al", "9b", 0.1077, 0.7073, 0.4285], ["Si", "3a", 0, 0, 0.2219]]}}, "notes_on_the_results": {"notes": ["No lower state came from starting with parallel spins."]}, "run_times": {"relaxation_and_ground_state": ["r²SCAN single point, 3 runs (8 atoms): from 6 s (250 k-points, light settings) to 15 s (250 k-points, spin-polarised, light settings) on 4 vCPUs, summing to 32 s.", "r²SCAN single point (8 atoms, 250 k-points, spin-polarised, light settings): 9 s on 16 vCPUs (AMD EPYC).", "r²SCAN single point (8 atoms, 864 k-points): 3 s on one H100 GPU.", "r²SCAN relaxation (8 atoms, 324 k-points, 4 steps): 9 s on 16 vCPUs (AMD EPYC).", "r²SCAN single point with band energies (8 atoms, 432 k-points, bands at 342 k-points): 48 s on 4 vCPUs (AMD EPYC).", "r²SCAN single point with density of states (8 atoms, 6×6×6 k-mesh, 12×12×12 k-mesh for the density of states): 37 s on 4 vCPUs (Intel Xeon Platinum 8259CL).", "r²SCAN+SOC single point with density of states (8 atoms, 6×6×6 k-mesh, 12×12×12 k-mesh for the density of states): 34 s on 16 vCPUs (AMD EPYC).", "Together these used 22 vCPU-minutes and 3 s of an H100."]}}